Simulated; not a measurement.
{"film": "amorphous In–Ga–Zn oxide (In:Ga:Zn = 1:4:1)", "defect": "an oxygen vacancy", "method": "Plane-wave PAW DFT in VASP 6.6.1, with the potentials In_d, Ga_d_GW, Zn, O and H, at 450 eV, in a periodic amorphous cell of about 72 metal atoms, made self-consistent at the one k-point (¼, ¼, ¼). Each run begins with a rough one in PBEsol, which in a charged cell gives a BRMIX warning, as it starts from neutral atoms. Every run is a single point at a structure that r²SCAN relaxed in our DFT code, in a cell that a learned potential had quenched. A defect's structure is a minimum from a search about one site. It needn't be the lowest there, nor its charge the stable one. The cell has one defect for about 100 O, and a uniform background cancels any charge. Its O are matched to the perfect film's by the least movement, which also names any vacant site, and a distance from the defect is from the nearest of that site and its H. r²SCAN and LAK are meta-GGAs, and HSE06 is a screened hybrid. A shift is a core electron's binding energy, as XPS sees it, less its element's mean in the perfect cell. An initial-state shift has no hole, and is that of the depth of r²SCAN's 1s level, for the metals too. A shift with the hole comes from the cost in total energy of taking an electron from one atom's O 1s, In 3d, Ga 2p or Zn 2p shell and out of the cell, while the valence electrons relax, without spin, and the atoms and the other core electrons are held. That cost less the 1s level's depth is set against its mean over eight O, or two atoms of that metal, drawn at random from the perfect cell, and the difference is added to the initial-state shift. A defect's cell is aligned with the perfect one on the levels of the half of the atoms that lie furthest from the defect. The atoms described are any hydroxyl's O, the nearest metal to any H on metal and, where electrons are trapped, the nearby metal or pair of metals whose spheres gain most s electrons in r²SCAN. Beside an H, those must also match the metals that hold the electrons in our DFT code. If that leaves no O or no metal, the most changed one is added, which is that within 4 Å whose 1s level the defect moves most, up or down. In, Ga and Zn count as bonded to O within 2.65, 2.35 and 2.5 Å, and to H within 2.45, 2.2 and 2.25, and H to O within 1.3.", "film's_making": "The film is modelled by 8 cubic, periodic and stoichiometric cells of 174 atoms, with no surface and no hydrogen of their own. A learned potential cooled each from a melt, at 10 K/ps from 1,900 to 700 K, at no pressure. r²SCAN relaxed the cells to zero pressure, though a cube keeps a shear stress of about 1 GPa, and aged them: it put a vacancy (neutral, and +2) or a proton at each O, or a hydride beside each metal atom, relaxed, undid that and relaxed again, and kept any form that was over 0.04 eV lower with no O–O or metal–metal bond. A wider search can still find lower ones. A sputtered or ALD film isn't made so, and its structure may differ.", "known_errors": "An initial-state shift can have the wrong sign beside a defect: in our first 450 or so defects, r²SCAN's hole added 0.4 to 1.0 eV at a hydroxyl, and took 0.3 to 1.0 eV from a metal with trapped electrons, 0.2 ± 0.1 from a hydride's metal and 0.1 ± 0.2 from an O beside a vacancy. Beside a charged defect that was alone, with no free carriers, the shifts would be roughly 0.2 eV higher for each positive charge and lower for each negative one, which can be 100% of them, and that isn't added. The few drawn atoms leave the zero of the shifts with a hole unsure by about 0.04 eV, or 8% of a shift of 0.5 eV. In five defects' cells, a cutoff of 600 eV or four k-points moved r²SCAN's shifts by at most 0.01 eV, or 2% of their mean size. Between gases, such shifts were within about 5% of those of PySCF with all electrons, though each metal had only two or three gases. No larger cell was tried, and no second code has repeated a film.", "lab_check": "Against hydroxyls' measured O 1s shifts in eight crystalline hydroxides and oxyhydroxides, r²SCAN's were 14% (0.16 eV) off on average, mostly too small, which passes our bar of 25%. LAK's and HSE06's were 12% off. In amorphous InGaZnO₄, ZnGa₂O₄ and ZnAl₂O₄, seven separations of O 1s from a metal's line, less the same in that metal's own oxide, were 92% (0.23 eV) off in r²SCAN, which misses that bar, though the sources themselves scatter by 0.1 to 0.3 eV. The shifts of metal–metal bonds in GaSe and InSe had the right sign and were 33% too small, but are too few for a test. No shift at a vacancy or a hydride was checked.", "series": "XPS shifts: oxygen vacancies in amorphous In–Ga–Zn oxide (In:Ga:Zn = 1:4:1)", "cell": {"name": "cell 4, site 108", "atoms_with_no_defect": "In12 Ga48 Zn12 O102", "side_Å": 12.87, "film's_density_g/cm³": 5.53}, "charge": "0", "metals_about_the_vacant_site_in_the_perfect_film": "Ga2Zn", "atoms_within_4_Å_of_the_defect_or_described_below,_by_their_numbers_in_this_cell,_xyz_in_Å": "the vacant site: 0.00 0.00 0.00; Ga 34: -0.15 0.27 1.49; Ga 21: -1.10 -1.14 -0.37; O 152: 1.76 0.11 1.57; O 163: -1.87 -0.12 -1.88; O 108: -1.47 1.67 1.49; Zn 63: -0.65 1.24 -2.34; O 157: -0.17 -2.41 -1.44; O 97: 0.19 -2.49 1.50; Ga 39: 1.81 -1.76 1.63; O 93: 1.23 1.28 -2.81; O 168: -2.72 -2.00 0.07; O 151: -0.20 0.07 3.42; Ga 20: 1.63 -2.85 -1.29; O 145: 2.73 -2.24 0.10; O 102: -1.41 2.92 -1.60; O 120: -2.48 -0.82 2.56; O 160: 3.32 0.88 -1.35; Ga 49: -3.04 0.85 2.03; Ga 27: 2.56 -0.06 -2.76; O 80: 1.33 3.60 -0.32; Ga 55: 2.70 2.65 -1.18", "about_this_form": ["The perfect film here is a lower form of the cell, to which the search for this defect led, though the drawn atoms are the first form's."], "atoms": [{"line": "O 1s of atom 80", "is": "the most changed O within 4 Å", "neighbours_(and_how_many_O_each_metal_has)": "Ga at 1.88 Å (4 O), Ga at 1.95 Å (5 O), Ga at 1.95 Å (4 O)", "from_the_defect_Å": 3.85, "in_the_perfect_film": "Ga at 1.83 Å (4 O), Ga at 1.90 Å (5 O), Zn at 2.20 Å (5 O)", "moved_from_there_Å": 1.01, "initial-state_shift_in_r²SCAN_eV": 0.81, "of_which_the_change_from_the_perfect_film_eV": 0.96, "shift_with_the_hole_eV": {"r²SCAN": 0.83, "LAK": 0.88, "HSE06": 0.88}}, {"line": "Ga 2p of atom 34", "is": "a metal with a share of the trapped electrons", "neighbours": "O at 1.91, 1.93 and 1.94 Å; nearest metal Ga at 2.52 Å", "from_the_defect_Å": 1.52, "in_the_perfect_film": "O at 1.87, 1.89, 1.90, 1.97 and 2.12 Å; nearest metal Ga at 2.91 Å", "moved_from_there_Å": 0.75, "s_electrons_gained_in_r²SCAN": 0.12, "initial-state_shift_in_r²SCAN_eV": 0.38, "of_which_the_change_from_the_perfect_film_eV": 0.35, "shift_with_the_hole_eV": {"r²SCAN": -0.05, "LAK": -0.05, "HSE06": -0.08}}, {"line": "Ga 2p of atom 21", "is": "a metal with a share of the trapped electrons", "neighbours": "O at 1.89, 1.91 and 1.98 Å; nearest metal Ga at 2.52 Å", "from_the_defect_Å": 1.63, "in_the_perfect_film": "O at 1.81, 1.84, 1.86 and 1.91 Å; nearest metal Zn at 2.84 Å", "moved_from_there_Å": 0.28, "s_electrons_gained_in_r²SCAN": 0.11, "initial-state_shift_in_r²SCAN_eV": 0.12, "of_which_the_change_from_the_perfect_film_eV": 0.27, "shift_with_the_hole_eV": {"r²SCAN": -0.31, "LAK": -0.32, "HSE06": -0.34}}], "other_atoms_within_4_Å": {"columns": "the atom (and its neighbours), its distance from the defect in Å, its initial-state shift in r²SCAN, and the change in that from the perfect film, in eV", "rows": ["O 152 (InGa2) 2.36 -0.08 0.12", "O 163 (Ga2Zn) 2.65 0.14 0.55", "O 108 (Ga3) 2.68 0.22 0.40", "Zn 63 (4 O, was 5 O) 2.72 0.67 0.98", "O 157 (Ga3) 2.82 0.53 0.09", "O 97 (Ga2) 2.91 -0.28 0.04", "Ga 39 (4 O) 3.00 -0.24 -0.04", "O 93 (Ga2Zn) 3.32 0.65 0.35", "O 168 (InGa2) 3.38 0.03 -0.28", "O 151 (Ga3) 3.43 0.01 0.12", "Ga 20 (4 O) 3.53 0.04 -0.01", "O 145 (Ga3) 3.53 0.60 0.14", "O 102 (InGa2Zn) 3.61 0.58 0.49", "O 120 (Ga3) 3.66 -0.12 0.15", "O 160 (Ga3) 3.69 0.68 -0.03", "Ga 49 (4 O, was 5 O) 3.75 0.11 -0.14", "Ga 27 (4 O) 3.76 0.21 0.04", "Ga 55 (4 O) 3.96 0.32 0.13"]}, "initial-state_shifts_in_r²SCAN_of_the_cell's_101_O": {"mean_change_from_the_perfect_film_of_the_13_within_4_Å_eV": 0.24, "greatest_eV": {"here": 0.89, "at_the_same_sites_in_the_perfect_film": 0.96}, "number_over_+0.8_eV": {"here": 3, "at_the_same_sites_in_the_perfect_film": 5}}, "mean_seconds_for_one_hole_on_16_vCPUs,_with_the_last_two_starting_from_r²SCAN's_orbitals": {"the start in PBEsol": 269, "r²SCAN": 497, "LAK": 571, "HSE06": 3283}, "run_times": ["r²SCAN ground state, with core levels and field gradients, in VASP, 2 runs (173 to 174 atoms): 946 to 986 s each on 16 vCPUs (AMD EPYC).", "single points with a core hole in r²SCAN, then LAK, then HSE06, in VASP, 3 runs (173 atoms): 4,009 to 5,344 s each on 16 vCPUs (Intel Xeon).", "LAK ground state, with core levels and field gradients, in VASP (173 atoms): 1,214 s on 16 vCPUs (AMD EPYC).", "HSE06 ground state, with core levels and field gradients, in VASP (173 atoms): 3,758 s on 16 vCPUs (Intel Xeon)."]}